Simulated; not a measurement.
{"formula": "SrTiAsF", "space_group": "P4/nmm", "property": "plasma frequency and Fermi velocity", "method": {"name": "r²SCAN", "program": "The DFT code and BoltzTraP2 26.3.1", "known_error": "In our tests on 28 metals, its plasma frequencies missed the measured ones by 13% in the median and were mostly too high, most of all in the magnets Fe and FeSn, at 1.7 and 2.6 times the measured."}, "notes": ["BoltzTraP2 interpolated the bands from 312 irreducible k-points. The sums over the Fermi surface are at 300 K, without spin–orbit coupling. The plasma frequency is Drude's, unscreened. All electrons are taken to have one mean free path λ, which isn't calculated. Correlations that make electrons heavier are left out.", "These are the figures of the magnetic order that is given, and can change much with that order.", "The remaining notes are on the crystal's structure and ground state.", "r²SCAN can give a metal moments that are too large, or that the real one lacks, and can choose the wrong order."], "caution": "Some of these results are doubtful; see the notes after them.", "structure": {"origin_choice": 2, "cell": {"a": 4.096, "c": 9.456}, "sites": [["Sr", "2c", 0.25, 0.25, 0.3527], ["Ti", "2a", 0.75, 0.25, 0], ["As", "2c", 0.25, 0.25, 0.8242], ["F", "2b", 0.75, 0.25, 0.5]], "relaxed_in": "r²SCAN", "starting_structure": "a calculated one from the Open Quantum Materials Database"}, "values": {"plasma_frequency_eV": 1.95, "rms_fermi_velocity_1e5_m_per_s": 3.81, "resistivity_times_mean_free_path_1e-16_ohm_m2": 52.4, "lowest_plasma_frequency_eV": 0.14, "highest_plasma_frequency_eV": 2.38, "resistivity_times_mean_free_path_along_best_axis_1e-16_ohm_m2": 35.0, "resistivity_times_mean_free_path_along_worst_axis_1e-16_ohm_m2": null, "spin_polarisation_of_current_percent": 13}, "ground_state": {"method": "r²SCAN", "program": "dft", "energy_above_hull_meV_per_atom": 42, "magnetic_order": "ferromagnetic", "kind_of_order_is_decided_in_this_method": false}, "notes_on_the_results": {"notes": ["The plasma frequency is 2.38 eV in the ab plane and 0.14 along c, with a root mean square of 1.95.", "The resistivity times λ is 35.0 × 10⁻¹⁶ Ω m² in the ab plane and 6400 along c, with a harmonic mean of 52.4. A product of over 999 isn't given as a value, since it is only rough, and the k-mesh's noise can make it far too low.", "The mean plasma frequency is 1.46 eV for the majority spin and 1.29 eV for the minority spin, which add in squares. In these sums the two spins have 0.05 and 0.14 states per eV and atom, with root-mean-square velocities of 5.44 and 2.96 × 10⁵ m/s. With one relaxation time, the current's spin polarisation is 13%, in favour of the majority spin.", "A plasma frequency under 0.2 eV may be mostly the k-mesh's noise.", "The remaining notes are on the crystal's structure and ground state.", "The magnetic order is undecided, since the lowest states are too close to rank with confidence."]}, "run_times": {"this_property": ["r²SCAN single point with band energies, 5 runs (8 atoms, 576 k-points, spin-polarised): from 10 s (bands at 135 k-points) to 73 s (bands at 320 k-points) on 16 vCPUs, summing to 2.6 min.", "BoltzTraP2, band interpolation and Boltzmann transport, 3 runs (8 atoms): from 3 s (7 bands, 135 irreducible k-points) to 5 s (7 bands, 312 irreducible k-points) on 4 vCPUs (Intel Xeon), summing to 12 s.", "Together these used 43 vCPU-minutes."]}}